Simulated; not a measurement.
{"formula": "HoPO4", "space_group": "I4_1/amd", "property": "the elastic constants, and the bulk, shear and Young's moduli", "method": {"name": "small strains, starting from the crystal as relaxed in r²SCAN+D3", "program": "our DFT code", "run_in": "r²SCAN+D3", "as_run": ["Our DFT code strained the relaxed crystal, in r²SCAN+D3."], "in_general": "The cell is strained slightly along each independent direction, its atoms are relaxed, and the elastic constants are read from the stresses, in the ground state's own method and magnetic order. The moduli are Hill's means for a dense polycrystal at 0 K. They say how a perfect crystal gives at first, and nothing of when it yields or breaks. Our DFT code, VASP or ABINIT gives the forces and stresses, and our own scripts fit the constants to them. Outside our DFT code they also relax the atoms, and they correct VASP's stress for its cutoff.", "caveats": ["Our PAW files hold the 4f electrons of Ho in the core, as those of a trivalent ion, so its 4f moments and levels are left out unless a method treats that shell by name."]}, "notes": ["Our DFT code strained the relaxed crystal, in r²SCAN+D3."], "caution": "Some of these results are doubtful; see the notes after them.", "structure": {"origin_choice": 2, "cell": {"a": 6.839, "c": 5.984}, "sites": [["Ho", "4a", 0, 0.75, 0.125], ["P", "4b", 0, 0.25, 0.375], ["O", "16h", 0, 0.0741, 0.2146]], "relaxed_in": "r²SCAN+D3", "starting_structure": "a measured one from the Crystallography Open Database"}, "values": {"bulk_modulus_in_GPa": 164, "shear_modulus_in_GPa": 71, "Young's_modulus_in_GPa": 187}, "notes_on_the_results": {"notes": ["Elastic constants in GPa (atoms relaxed under strains of about 1%, x along a and y in the plane of a and b): C₁₁ = 311, C₁₂ = 33.5, C₁₃ = 106, C₃₃ = 397, C₄₄ = 82.8, C₆₆ = 19.2.", "A polycrystal, by Hill's mean: bulk modulus 164 GPa, shear modulus 71.4 GPa, Young's modulus 187 GPa, Poisson's ratio 0.31. The crystal is so anisotropic that the mean is only a rough guide, since Reuss's and Voigt's bounds put the shear modulus between 54.2 and 88.6 GPa."]}, "run_times": {"this_calculation": ["Our DFT code, r²SCAN+D3 relaxation in a fixed cell for the elastic constants, 2 runs (12 atoms, 5×5×5 k-mesh, 5 steps): 9 to 10 s each on 16 vCPUs (AMD EPYC).", "Our DFT code, r²SCAN+D3 relaxation in a fixed cell for the elastic constants, 2 runs (12 atoms, 5×5×5 k-mesh, 4 steps): 18 to 20 s each on 4 vCPUs (Intel Xeon).", "Together these used 7.6 vCPU-minutes."]}}